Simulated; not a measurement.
{"case": "As in place of Ge or Si at the interface of Si₀.₅Ge₀.₅ on Si(001)", "method": "The results below are calculated by density functional theory, and not measured. Each follows the name of its functional. The learned potential PET-MAD relaxed 226 starting structures. From its lowest and displacements of the best, r²SCAN in our DFT code (PAW, 500 eV, Gaussian smearing of 0.1 eV) relaxed 23 to 0.02 eV/Å on a shifted 3×3 k-mesh, and gave the listed sites' values on 7×7. The cell keeps the clean superlattice's size. HSE06, also in our DFT code, ran on the whole cell at r²SCAN's structures. Its value is its difference from r²SCAN on 3×3, added to r²SCAN's. Taking that on 2×2 instead moves the energies and shifts that are given by up to 0.01 eV. Band edges are the bulk crystal's in the same functional, placed in the cell by the potential at its atoms. For the lower density, only each region's lowest site, and any undistorted rival of a distorted one, were relaxed again by r²SCAN in a wider cell, with spin where they had it and values on 4×4. The meshes leave a change of under about 0.03 eV between the densities unresolved. A site has spin only where a moment is given. Nothing has spin–orbit coupling.", "check_against_measurements": "Eight partition energies, of B, P and As between Si or Ge and SiGe and of Be and Zn at junctions on GaAs and InP, were compared with values worked out from measured concentrations, after scaling to the measured alloy where that differed. r²SCAN had the preferred side right in all eight and missed them by 0.05 eV (root mean square), and HSE06 by 0.07 eV, against 0.12 eV for guessing no preference. Arsenic was tested only against Ge, and the values on Si are means over two ordered alloys, of which that with 25% Ge gave P no preference. No measurement tested the segregation energies to the interface itself, the shifts, the offsets, any interstitial, any other dopant or host, or any other sort of junction.", "numerical_checks": "In 13 cases at such junctions, r²SCAN single points in VASP came within 0.02 eV of our DFT code's for one segregation energy each and any shift, and a finer k-mesh moved those by up to 0.02 eV. A longer search found no lower site for that energy. In eight more, with Li, Na, Cu, Br, Tl, Pb, Sc and Cd, r²SCAN in VASP came within 0.03 eV.", "limits": "This is one ordered interface at 0 K, with one dopant atom in each cell. It has no steps, dislocations, vacancies, clusters or second phases, which can dominate a real sample, and nothing tests whether so much of the dopant would dissolve.", "interface": "Calculated figures here are r²SCAN's, unless another method is named. The cell is a coherent (001) superlattice of 27 Å of Si and 28 Å of Si₀.₅Ge₀.₅, in the diamond structure, at r²SCAN's lattice constant of Si (a = 5.444 Å). The Si₀.₅Ge₀.₅ is compressed by 1.9% in the plane. The Si₀.₅Ge₀.₅ is an ordered stand-in for the random alloy, in which every atom has two Ge and two Si neighbours. The atoms and the period were relaxed in r²SCAN from the ideal lattice's sites. No intermixed or stepped interface was tried, and there are no dislocations.", "definitions": "The segregation energy is that of the cell with As on the lowest site found at the interface, less that with it on the lowest found in one side's interior, both in place of Ge or Si. It is negative where the dopant prefers the interface, which reaches from about 3.6 Å under the boundary to 2.8 Å over it. The boundary is the height at which Si, below, meets Si₀.₅Ge₀.₅. The energies in sites count from that lowest site at the interface. Every cell is neutral and has one dopant, so in an interior too the dopants form a sheet. Its carriers can pass to the other side, 1 to 2 nm away, so that reference isn't a bulk crystal's at a set Fermi level. The shift is the rise that the dopant gives to the bands of Si₀.₅Ge₀.₅ against those of Si, from the electrostatic potential at each side's deep atoms, followed along its slope to the boundary. Only one of the cell's two interfaces is doped. An offset is the edge of Si₀.₅Ge₀.₅ less that of Si. As was also tried as an interstitial, with DFT only where the potential put that near the lowest. Sites that replace different atoms are compared at the chemical potentials that the crystals Si and SiGe set.", "warnings": ["The alloy is one ordered arrangement. In r²SCAN two such alloys on Si departed from a steady trend with Ge by about 0.1 eV in the conduction offset and 0.06 eV in donors' energies, so smaller values needn't have a random alloy's sign."], "dopant_density_in_1e14_per_cm2": 1.69, "segregation_energy_eV": {"from the interior of Si": {"r2SCAN": 0.01, "HSE06": 0.0}, "from the interior of Si₀.₅Ge₀.₅": {"r2SCAN": -0.08, "HSE06": -0.07}}, "band_offset_shift_eV": {"r2SCAN": null, "HSE06": null}, "lowest_site_at_the_interface": {"relaxed_in": "r2SCAN", "place": "the third atomic layer of Si", "sort": "in place of Si", "height_over_the_boundary_A": -3.4, "neighbours": "4 Si at 2.44 Å", "replaces_atom": 69}, "partition_energy_eV": {"inside Si₀.₅Ge₀.₅ less inside Si": {"r2SCAN": 0.09, "HSE06": 0.07}}, "band_offsets_eV": {"r2SCAN": {"clean": {"valence": 0.33, "conduction": 0.1}}, "HSE06": {"clean": {"valence": 0.38, "conduction": 0.08}}}, "at_a_lower_density_in_r2SCAN": {"dopant_density_in_1e14_per_cm2": 0.84, "segregation_energy_eV": {"from the interior of Si": 0.01, "from the interior of Si₀.₅Ge₀.₅": -0.06}, "band_offset_shift_eV": null, "neighbours_at_the_interface": "4 Si at 2.43 Å"}, "sites": [{"relaxed_in": "r2SCAN", "place": "the interior of Si", "sort": "in place of Si", "height_over_the_boundary_A": -14.3, "neighbours": "4 Si at 2.44 Å", "replaces_atom": 37, "counts_as_the_interface": false, "energy_eV": {"r2SCAN": -0.01, "HSE06": 0.0}}, {"relaxed_in": "r2SCAN", "place": "the sixth atomic layer of Si", "sort": "in place of Si", "height_over_the_boundary_A": -7.5, "neighbours": "4 Si at 2.44 Å", "replaces_atom": 57, "counts_as_the_interface": false, "energy_eV": {"r2SCAN": 0.0}}, {"relaxed_in": "r2SCAN", "place": "the third atomic layer of Si", "sort": "in place of Si", "height_over_the_boundary_A": -3.4, "neighbours": "4 Si at 2.44 Å", "replaces_atom": 69, "counts_as_the_interface": true, "energy_eV": {"r2SCAN": 0.0, "HSE06": 0.0}, "band_offset_shift_eV": {"r2SCAN": null, "HSE06": null}}, {"relaxed_in": "r2SCAN", "place": "the second atomic layer of Si", "sort": "in place of Si", "height_over_the_boundary_A": -2.1, "neighbours": "4 Si at 2.43 to 2.44 Å", "replaces_atom": 73, "counts_as_the_interface": true, "energy_eV": {"r2SCAN": 0.03, "HSE06": 0.03}, "band_offset_shift_eV": {"r2SCAN": null, "HSE06": null}}, {"relaxed_in": "r2SCAN", "place": "the first atomic layer of Si", "sort": "in place of Si", "height_over_the_boundary_A": -0.7, "neighbours": "3 Si at 2.43 to 2.44 Å and 1 Ge at 2.50 Å", "replaces_atom": 77, "counts_as_the_interface": true, "energy_eV": {"r2SCAN": 0.05}, "band_offset_shift_eV": {"r2SCAN": null}}, {"relaxed_in": "r2SCAN", "place": "the first atomic layer of Si₀.₅Ge₀.₅", "sort": "in place of Ge", "height_over_the_boundary_A": 0.7, "neighbours": "3 Si at 2.43 to 2.44 Å and 1 Ge at 2.49 Å", "replaces_atom": 81, "counts_as_the_interface": true, "energy_eV": {"r2SCAN": 0.05}, "band_offset_shift_eV": {"r2SCAN": null}}, {"relaxed_in": "r2SCAN", "place": "the interior of Si₀.₅Ge₀.₅", "sort": "in place of Ge", "height_over_the_boundary_A": 13.3, "neighbours": "2 Si at 2.42 Å and 2 Ge at 2.48 Å", "replaces_atom": 117, "counts_as_the_interface": false, "energy_eV": {"r2SCAN": 0.08, "HSE06": 0.07}}, {"relaxed_in": "r2SCAN", "place": "the interior of Si₀.₅Ge₀.₅", "sort": "in place of Si", "height_over_the_boundary_A": 13.3, "neighbours": "2 Si at 2.42 to 2.43 Å and 2 Ge at 2.49 Å", "replaces_atom": 119, "counts_as_the_interface": false, "energy_eV": {"r2SCAN": 0.14}}], "change_in_an_electrons_potential_energy": {"about": "In r²SCAN, with the dopant on that lowest site: the median over the other atoms in slices of 4 Å, against the deep atoms of Si.", "height_over_the_boundary_A": [-26, -22, -18, -14, -10, -6, -2, 2, 6, 11, 14, 18, 22, 26], "eV": [0.06, 0.06, 0.05, 0.03, -0.04, -0.19, -0.22, -0.12, -0.05, -0.01, 0.01, 0.03, 0.04, 0.05]}, "why_null": ["For r²SCAN's shift, HSE06's shift, the lower density's shift and a shift in sites: the doped cell has a partly filled band or bent bands, so that the shift depends on where it's read."], "structures": {"about": "Cartesian positions in Å, both relaxed in r²SCAN. The doped one has the lowest site at the interface, and began from PET-MAD's relaxed structure. Atoms count from 1.", "cell": [[7.6995, 0.0, 0.0], [0.0, 7.6995, 0.0], [0.0, 0.0, 55.3415]], "boundary_z": 27.25, "clean": ["Si 0.008 -0.029 0.707", "Si 3.858 3.821 0.707", "Si 3.843 0.025 0.694", "Si -0.007 3.874 0.694", "Si 1.928 0.006 2.065", "Si 5.778 3.856 2.066", "Si 5.772 -0.008 2.053", "Si 1.922 3.841 2.052", "Si 1.918 1.927 3.427", "Si 5.767 5.777 3.427", "Si 1.932 5.771 3.414", "Si 5.782 1.921 3.414", "Si 3.852 1.925 4.776", "Si 0.003 5.775 4.775", "Si 3.846 5.772 4.788", "Si -0.003 1.922 4.788", "Si 0.001 -0.004 6.144", "Si 3.850 3.846 6.144", "Si 3.849 0.001 6.142", "Si -0.001 3.851 6.142", "Si 1.925 0.000 7.505", "Si 5.775 3.850 7.505", "Si 5.774 -0.003 7.503", "Si 1.924 3.847 7.503", "Si 1.923 1.924 8.866", "Si 5.773 5.774 8.866", "Si 1.926 5.773 8.864", "Si 5.775 1.923 8.864", "Si 3.850 1.924 10.226", "Si 0.000 5.773 10.226", "Si 3.849 5.773 10.227", "Si -0.001 1.924 10.227", "Si -0.001 -0.002 11.588", "Si 3.850 3.848 11.588", "Si 3.849 -0.001 11.588", "Si 0.000 3.849 11.588", "Si 1.924 -0.001 12.949", "Si 5.774 3.849 12.949", "Si 5.774 -0.001 12.949", "Si 1.925 3.848 12.949", "Si 1.925 1.923 14.311", "Si 5.774 5.773 14.311", "Si 1.924 5.774 14.310", "Si 5.774 1.924 14.310", "Si 3.849 1.923 15.672", "Si 0.000 5.773 15.672", "Si 3.849 5.774 15.672", "Si 0.000 1.924 15.672", "Si -0.001 -0.001 17.032", "Si 3.849 3.849 17.032", "Si 3.850 -0.002 17.034", "Si 0.000 3.848 17.034", "Si 1.923 -0.001 18.394", "Si 5.773 3.849 18.393", "Si 5.775 0.000 18.395", "Si 1.925 3.849 18.395", "Si 1.925 1.923 19.755", "Si 5.775 5.773 19.755", "Si 1.924 5.775 19.757", "Si 5.774 1.925 19.757", "Si 3.849 1.922 21.118", "Si -0.001 5.772 21.118", "Si 3.851 5.778 21.116", "Si 0.001 1.928 21.116", "Si -0.003 0.002 22.472", "Si 3.847 3.852 22.472", "Si 3.852 -0.001 22.485", "Si 0.003 3.849 22.485", "Si 1.917 -0.001 23.833", "Si 5.768 3.848 23.833", "Si 5.782 0.004 23.846", "Si 1.932 3.854 23.846", "Si 1.929 1.919 25.195", "Si 5.779 5.769 25.195", "Si 1.922 5.784 25.208", "Si 5.772 1.934 25.208", "Si 3.844 1.901 26.567", "Si -0.007 5.751 26.567", "Si 3.858 5.804 26.553", "Si 0.008 1.955 26.553", "Ge -0.032 0.011 27.934", "Ge 3.818 3.860 27.934", "Si 3.875 -0.005 27.949", "Si 0.025 3.845 27.950", "Ge 1.940 -0.030 29.343", "Ge 5.789 3.819 29.343", "Si 5.756 0.026 29.358", "Si 1.906 3.877 29.358", "Ge 1.954 1.942 30.748", "Ge 5.804 5.792 30.748", "Si 1.897 5.758 30.763", "Si 5.746 1.907 30.763", "Si 3.866 1.905 32.169", "Si 0.016 5.754 32.169", "Ge 3.832 5.799 32.154", "Ge -0.018 1.949 32.154", "Ge -0.024 -0.017 33.567", "Ge 3.826 3.833 33.566", "Si 3.870 0.018 33.569", "Si 0.020 3.867 33.569", "Ge 1.945 -0.023 34.973", "Ge 5.794 3.827 34.972", "Si 5.754 0.022 34.976", "Si 1.905 3.871 34.975", "Ge 1.948 1.946 36.379", "Ge 5.797 5.796 36.379", "Si 1.903 5.756 36.381", "Si 5.753 1.907 36.381", "Si 3.869 1.906 37.788", "Si 0.018 5.756 37.787", "Ge 3.828 5.797 37.785", "Ge -0.021 1.948 37.785", "Ge -0.023 -0.020 39.192", "Ge 3.827 3.830 39.192", "Si 3.869 0.020 39.192", "Si 0.019 3.870 39.192", "Ge 1.945 -0.021 40.598", "Ge 5.796 3.829 40.598", "Si 5.754 0.021 40.598", "Si 1.904 3.871 40.598", "Ge 1.945 1.948 42.004", "Ge 5.796 5.797 42.004", "Si 1.904 5.756 42.004", "Si 5.754 1.906 42.004", "Si 3.869 1.907 43.410", "Si 0.019 5.756 43.410", "Ge 3.827 5.797 43.410", "Ge -0.023 1.947 43.411", "Ge -0.022 -0.021 44.818", "Ge 3.828 3.829 44.817", "Si 3.868 0.021 44.815", "Si 0.018 3.871 44.815", "Ge 1.948 -0.020 46.224", "Ge 5.796 3.830 46.224", "Si 5.752 0.021 46.221", "Si 1.903 3.870 46.221", "Ge 1.945 1.949 47.629", "Ge 5.793 5.799 47.630", "Si 1.904 5.755 47.627", "Si 5.754 1.905 47.627", "Si 3.870 1.909 49.033", "Si 0.019 5.759 49.032", "Ge 3.825 5.792 49.036", "Ge -0.024 1.943 49.036", "Ge -0.018 -0.023 50.448", "Ge 3.832 3.826 50.448", "Si 3.865 0.022 50.433", "Si 0.016 3.872 50.433", "Ge 1.954 -0.016 51.854", "Ge 5.804 3.833 51.854", "Si 5.746 0.018 51.839", "Si 1.897 3.869 51.839", "Ge 1.939 1.957 53.259", "Ge 5.790 5.806 53.259", "Si 1.906 5.749 53.245", "Si 5.756 1.899 53.244", "Si 3.875 1.930 54.652", "Si 0.025 5.780 54.653", "Ge 3.818 5.765 54.668", "Ge -0.032 1.915 54.668"], "doped": ["Si 0.004 -0.016 0.714", "Si 3.854 3.834 0.715", "Si 3.839 0.038 0.701", "Si -0.010 3.887 0.701", "Si 1.925 0.019 2.071", "Si 5.775 3.869 2.071", "Si 5.768 0.004 2.058", "Si 1.919 3.854 2.058", "Si 1.914 1.940 3.432", "Si 5.764 5.790 3.432", "Si 1.928 5.783 3.418", "Si 5.778 1.934 3.418", "Si 3.849 1.938 4.779", "Si -0.001 5.788 4.779", "Si 3.843 5.785 4.791", "Si -0.007 1.935 4.791", "Si -0.003 0.009 6.146", "Si 3.847 3.858 6.146", "Si 3.845 0.015 6.144", "Si -0.005 3.864 6.144", "Si 1.921 0.013 7.506", "Si 5.771 3.862 7.506", "Si 5.770 0.010 7.504", "Si 1.920 3.860 7.504", "Si 1.919 1.937 8.866", "Si 5.769 5.786 8.865", "Si 1.921 5.785 8.864", "Si 5.771 1.936 8.864", "Si 3.845 1.937 10.224", "Si -0.004 5.786 10.224", "Si 3.845 5.786 10.225", "Si -0.005 1.936 10.226", "Si -0.005 0.011 11.584", "Si 3.845 3.861 11.585", "Si 3.844 0.012 11.584", "Si -0.005 3.862 11.585", "Si 1.920 0.012 12.944", "Si 5.769 3.863 12.945", "Si 5.770 0.012 12.944", "Si 1.920 3.862 12.944", "Si 1.920 1.937 14.304", "Si 5.770 5.788 14.305", "Si 1.920 5.787 14.305", "Si 5.770 1.937 14.304", "Si 3.845 1.938 15.665", "Si -0.005 5.788 15.666", "Si 3.845 5.789 15.665", "Si -0.005 1.939 15.665", "Si -0.004 0.014 17.024", "Si 3.847 3.864 17.022", "Si 3.846 0.014 17.026", "Si -0.005 3.863 17.024", "Si 1.920 0.014 18.384", "Si 5.769 3.863 18.385", "Si 5.772 0.015 18.386", "Si 1.922 3.865 18.381", "Si 1.922 1.941 19.743", "Si 5.772 5.792 19.748", "Si 1.921 5.788 19.744", "Si 5.770 1.936 19.751", "Si 3.842 1.950 21.107", "Si -0.001 5.773 21.107", "Si 3.844 5.779 21.104", "Si 0.001 1.956 21.104", "Si -0.069 0.016 22.424", "Si 3.850 3.866 22.471", "Si 3.912 0.014 22.436", "Si -0.006 3.863 22.484", "As 1.915 0.011 23.838", "Si 5.765 3.861 23.838", "Si 5.778 0.017 23.875", "Si 1.929 3.866 23.831", "Si 1.927 1.991 25.255", "Si 5.775 5.775 25.207", "Si 1.921 5.735 25.267", "Si 5.769 1.953 25.221", "Si 3.854 1.909 26.589", "Si -0.022 5.767 26.588", "Si 3.868 5.820 26.576", "Si -0.009 1.962 26.576", "Ge -0.037 0.022 27.959", "Ge 3.810 3.872 27.953", "Si 3.874 0.007 27.974", "Si 0.027 3.858 27.964", "Ge 1.938 -0.018 29.366", "Ge 5.790 3.833 29.365", "Si 5.751 0.039 29.385", "Si 1.900 3.888 29.378", "Ge 1.950 1.956 30.770", "Ge 5.800 5.805 30.773", "Si 1.893 5.769 30.783", "Si 5.744 1.921 30.785", "Si 3.863 1.917 32.188", "Si 0.014 5.767 32.189", "Ge 3.827 5.811 32.175", "Ge -0.022 1.960 32.175", "Ge -0.026 -0.005 33.588", "Ge 3.822 3.845 33.586", "Si 3.866 0.031 33.589", "Si 0.017 3.880 33.588", "Ge 1.943 -0.009 34.994", "Ge 5.792 3.840 34.991", "Si 5.751 0.034 34.993", "Si 1.901 3.884 34.994", "Ge 1.944 1.960 36.398", "Ge 5.793 5.809 36.397", "Si 1.901 5.768 36.399", "Si 5.750 1.919 36.398", "Si 3.866 1.919 37.804", "Si 0.016 5.769 37.804", "Ge 3.825 5.810 37.803", "Ge -0.026 1.960 37.802", "Ge -0.026 -0.008 39.209", "Ge 3.824 3.842 39.210", "Si 3.865 0.034 39.208", "Si 0.015 3.883 39.209", "Ge 1.943 -0.008 40.614", "Ge 5.792 3.842 40.614", "Si 5.750 0.034 40.614", "Si 1.900 3.883 40.614", "Ge 1.941 1.961 42.020", "Ge 5.791 5.810 42.020", "Si 1.900 5.769 42.019", "Si 5.750 1.919 42.019", "Si 3.865 1.919 43.424", "Si 0.015 5.769 43.424", "Ge 3.823 5.809 43.425", "Ge -0.027 1.959 43.425", "Ge -0.026 -0.008 44.832", "Ge 3.824 3.842 44.831", "Si 3.864 0.034 44.829", "Si 0.014 3.884 44.829", "Ge 1.943 -0.007 46.237", "Ge 5.793 3.843 46.237", "Si 5.748 0.033 46.234", "Si 1.899 3.883 46.234", "Ge 1.940 1.962 47.642", "Ge 5.790 5.812 47.642", "Si 1.901 5.767 47.639", "Si 5.750 1.918 47.639", "Si 3.866 1.922 49.044", "Si 0.016 5.772 49.045", "Ge 3.821 5.805 49.047", "Ge -0.029 1.956 49.048", "Ge -0.022 -0.010 50.459", "Ge 3.828 3.839 50.459", "Si 3.862 0.034 50.443", "Si 0.012 3.884 50.444", "Ge 1.951 -0.004 51.864", "Ge 5.800 3.846 51.864", "Si 5.742 0.031 51.849", "Si 1.893 3.880 51.849", "Ge 1.936 1.969 53.268", "Ge 5.786 5.819 53.268", "Si 1.903 5.761 53.253", "Si 5.752 1.912 53.253", "Si 3.872 1.944 54.661", "Si 0.022 5.793 54.661", "Ge 3.814 5.778 54.676", "Ge -0.036 1.928 54.676"]}, "run_times": ["r²SCAN relaxation in our DFT code, 28 runs (160 to 320 atoms): 76 to 296 s each on 16 vCPUs (AMD EPYC).", "search of the dopant's sites with the learned potential PET-MAD (160 atoms): 330 s on 16 vCPUs (Intel Xeon).", "r²SCAN single point in our DFT code, 29 runs (2 to 160 atoms): 4 to 344 s each on 16 vCPUs (AMD EPYC).", "HSE06 single point in our DFT code, 5 runs (160 atoms): 185 to 243 s each on 32 vCPUs (AMD EPYC).", "HSE06 single point in our DFT code, 7 runs (2 to 160 atoms): 7 to 171 s each on 16 vCPUs (AMD EPYC).", "r²SCAN single point in our DFT code, 4 runs (320 atoms): 284 to 435 s each on 32 vCPUs (AMD EPYC).", "r²SCAN band edges of a bulk crystal in our DFT code, 4 runs (2 to 8 atoms): 4 to 14 s each on 16 vCPUs (AMD EPYC).", "HSE06 band edges of a bulk crystal in our DFT code, 2 runs (2 to 8 atoms): 6 to 22 s each on 16 vCPUs (AMD EPYC)."]}